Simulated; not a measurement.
{"series": "Films of melt-quenched TiN between two crystals of Al-terminated CuAl2(110)", "what_changes": "the film's thickness", "about": "These values are gathered from the members' own records, and the series may have further members that aren't given here. A pair of members is compared in the methods that have both. The methods disagree on it if two put it in opposite orders, each by more than any stated margin, and it's otherwise too close to tell if one is within that margin. Signs are counted likewise. A percentage is null where the mean size is within the margin. Agreement between methods doesn't show that they're right.", "quantities": [{"quantity": "the specific resistance at 300 K, in fΩ m²", "methods_and_checks": ["Landauer transmission at zero bias between perfect leads, by plane-wave DFT, with every method on one structure. The value is 1/G − (1/G₁ + 1/G₂)/2, where G₁ and G₂ are the ballistic conductances of the two leads alone. Each quenched film is another random sample. In our first ten, a film's three samples spanned a median 19% in resistance, and 5% (but up to 42%) in rigid work. So a difference of that size between members may be chance, however well the methods agree on it. This method missed its lab check. On sharp joins of 27 pairs of elemental metals, the main method differed from the resistances measured in cold, mostly sputtered multilayers by a factor of 1.8 on average, with 16 too high, and several off by over threefold. A magnet counted by a quarter of the sum of its two spins' resistances. Without the 4 pairs that mix most in those samples the mean factor was 1.6. Where two pairs' measurements differ by over 75%, it ordered them rightly 83% of the time. Through a layer of h-BN it was many orders of magnitude under the one measurement, whose transferred sheet may not have been in clean contact. We found no usable measurement for a conducting liner, a residue or a compound's join."], "members": [{"member": "about 5 Å of melt-quenched TiN", "note": "The film is disordered, apart from any layering: in its most ordered slice of 16 heavy atoms, the strongest Bragg peak off the normal has 0.74 of a lattice's amplitude, against 0.65 for random places. Of its 19 N atoms, the lower lead bonds to 4 and the upper to 6. So its formula is only what was put in, and its own metal has less N to itself than in bulk TiN. In r²SCAN, PBEsol and LAK: a crystal's potential in the slab strays from its bulk's by over 0.15 eV somewhere, so the slab may be too short. Other samples, in r²SCAN: 3.96 (0.31 J/m² higher) and 3.43 (0.39 J/m² higher, and with moments of up to 0.3 μB).", "r²SCAN": 3.75, "PBEsol": 3.49, "LAK": 3.87}, {"member": "about 10 Å of melt-quenched TiN", "note": "The film is disordered, apart from any layering: in its most ordered slice of 16 heavy atoms, the strongest Bragg peak off the normal has 0.79 of a lattice's amplitude, against 0.71 for random places. Of its 37 N atoms, the lower lead bonds to 4 and the upper to 5. In PBEsol: a crystal's potential in the slab strays from its bulk's by over 0.15 eV somewhere, so the slab may be too short. Other samples, in r²SCAN: 6.17 (0.06 J/m² higher) and 5.09 (0.22 J/m² higher, and with moments of up to 0.5 μB).", "r²SCAN": 5.02, "PBEsol": 4.69, "LAK": 5.26}], "agreement": {"margin": 0.02, "all methods": {"on_each_member's_sign": {"agree": 2, "disagree": 0}, "on_each_pair's_order": {"agree": 1, "disagree": 0}}, "PBEsol against r²SCAN": {"on_each_member's_sign": {"agree": 2, "disagree": 0}, "on_each_pair's_order": {"agree": 1, "disagree": 0}, "mean_difference": -0.295, "mean_absolute_difference_as_percent_of_the_mean_size": 6.7, "mean_absolute_difference_in_changes_between_members_as_percent_of_their_mean_size": 5.5}, "LAK against r²SCAN": {"on_each_member's_sign": {"agree": 2, "disagree": 0}, "on_each_pair's_order": {"agree": 1, "disagree": 0}, "mean_difference": 0.18, "mean_absolute_difference_as_percent_of_the_mean_size": 4.1, "mean_absolute_difference_in_changes_between_members_as_percent_of_their_mean_size": 9.4}}}, {"quantity": "the least rigid work of separation that was found, in J/m²", "methods_and_checks": ["Plane-wave DFT, at 0 K, with the other methods as single points. Each quenched film is another random sample. In our first ten, a film's three samples spanned a median 19% in resistance, and 5% (but up to 42%) in rigid work. So a difference of that size between members may be chance, however well the methods agree on it. The stack is parted at the weakest rigid cut that was found, which may run through the film, along one of its faces or just inside a lead. The rigid work of separation leaves each half's atoms as they were. Works of adhesion missed our lab check, on 12 similar pairs, nearly all with Cu. Clean cells at 0 K differed from the measurements, most of which were made hot, by 99% of their size on average (10 too high)."], "members": [{"member": "about 5 Å of melt-quenched TiN", "note": "The film is disordered, apart from any layering: in its most ordered slice of 16 heavy atoms, the strongest Bragg peak off the normal has 0.74 of a lattice's amplitude, against 0.65 for random places. Of its 19 N atoms, the lower lead bonds to 4 and the upper to 6. So its formula is only what was put in, and its own metal has less N to itself than in bulk TiN. The cut leaves the film whole, and tears 8 Al + 8 Cu from the lower lead. Other samples, in r²SCAN: 2.48 and 2.33.", "r²SCAN": 2.52, "PBEsol": 2.69, "RPBE": 2.06}, {"member": "about 10 Å of melt-quenched TiN", "note": "The film is disordered, apart from any layering: in its most ordered slice of 16 heavy atoms, the strongest Bragg peak off the normal has 0.79 of a lattice's amplitude, against 0.71 for random places. Of its 37 N atoms, the lower lead bonds to 4 and the upper to 5. The cut parts the whole film cleanly from the lower lead. Other samples, in r²SCAN: 2.48 and 2.35.", "r²SCAN": 2.18, "PBEsol": 2.29, "RPBE": 1.71}], "agreement": {"margin": 0.05, "all methods": {"on_each_member's_sign": {"agree": 2, "disagree": 0}, "on_each_pair's_order": {"agree": 1, "disagree": 0}}, "PBEsol against r²SCAN": {"on_each_member's_sign": {"agree": 2, "disagree": 0}, "on_each_pair's_order": {"agree": 1, "disagree": 0}, "mean_difference": 0.14, "mean_absolute_difference_as_percent_of_the_mean_size": 6.0, "mean_absolute_difference_in_changes_between_members_as_percent_of_their_mean_size": 17.6}, "RPBE against r²SCAN": {"on_each_member's_sign": {"agree": 2, "disagree": 0}, "on_each_pair's_order": {"agree": 1, "disagree": 0}, "mean_difference": -0.465, "mean_absolute_difference_as_percent_of_the_mean_size": 19.8, "mean_absolute_difference_in_changes_between_members_as_percent_of_their_mean_size": 2.9}}}]}